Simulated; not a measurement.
{"formula": "Cs2PtF6", "space_group": "P-3m1", "property": "Seebeck coefficient against doping and temperature", "of": {"carriers": "holes"}, "method": {"name": "Boltzmann equation at a constant relaxation time, on HSE06's bands with spin–orbit coupling, as our own script fitted them to its levels and r²SCAN's", "program": "The DFT code and BoltzTraP2 26.3.1", "known_error": "In our only tests with gaps over 1 eV in r²SCAN, on three oxides and TiCoSb, whose gaps reach 2.2 eV, it fell short of all 14 measured coefficients, typically by a third."}, "notes": ["Each mass is that of one parabolic band with as many holes and the same conductivity or Seebeck coefficient.", "The values without an axis are for grains of all orientations side by side.", "While one sign of carrier conducts, the coefficient depends on how the relaxation time changes with energy, and not on its length. The second set of values has scattering in proportion to the density of states, which in doped crystals missed measurements by more, nearly always falling short, and sometimes had the wrong sign.", "Doping only moves the Fermi level in the static crystal's bands, which is crude at 10²¹ per cm³. Phonon drag and polarons are left out, and whether the crystal can be so doped or so heated isn't calculated.", "The remaining notes are on the crystal's structure and ground state.", "In our tests on compounds of Rh, Ir, Pd, Pt or Au with oxygen or a halogen, the gap in r²SCAN was typically 30 to 50% narrower than HSE06's, which may itself be too wide.", "With spin–orbit coupling a gap in r²SCAN is usually too narrow, so it needn't be nearer the real one than the gap without."], "caution": "Some of these results are doubtful; see the notes after them.", "structure": {"cell": {"a": 6.231, "c": 5.009}, "sites": [["Cs", "2d", "1/3", "2/3", 0.2944], ["Pt", "1a", 0, 0, 0], ["F", "6i", 0.1512, 0.8488, 0.7865]], "relaxed_in": "r²SCAN", "starting_structure": "a calculated one from the Materials Project"}, "values": {"net_doping_per_cm3": [1e+18, 1e+19, 1e+20, 1e+21], "seebeck_coefficient_microvolt_per_K": {"300 K": [802, 603, 404, 199], "600 K": [806, 607, 408, 203], "900 K": [811, 612, 414, 209]}, "seebeck_coefficient_with_scattering_by_density_of_states_microvolt_per_K": {"300 K": [799, 600, 401, 196], "600 K": [805, 606, 407, 202], "900 K": [825, 626, 427, 225]}, "seebeck_coefficient_by_axis_microvolt_per_K": {"a": {"300 K": [805, 607, 408, 202], "600 K": [807, 609, 410, 204], "900 K": [812, 614, 414, 210]}, "c": {"300 K": [796, 597, 398, 193], "600 K": [802, 604, 405, 199], "900 K": [809, 611, 412, 207]}}, "conductivity_over_relaxation_time_1e18_per_ohm_m_s": {"300 K": [7e-05, 0.0007, 0.007, 0.064], "600 K": [3.4e-05, 0.00034, 0.0034, 0.031], "900 K": [2.3e-05, 0.00023, 0.0022, 0.021]}, "conductivity_over_relaxation_time_by_axis_1e18_per_ohm_m_s": {"a": {"300 K": [6.7e-05, 0.00067, 0.0067, 0.061], "600 K": [3.3e-05, 0.00033, 0.0033, 0.031], "900 K": [2.2e-05, 0.00022, 0.0022, 0.02]}, "c": {"300 K": [7.6e-05, 0.00076, 0.0075, 0.068], "600 K": [3.6e-05, 0.00036, 0.0035, 0.032], "900 K": [2.3e-05, 0.00023, 0.0023, 0.021]}}, "fermi_level_below_the_valence_band_top_eV": {"300 K": [-0.23, -0.17, -0.11, -0.05], "600 K": [-0.47, -0.35, -0.23, -0.11], "900 K": [-0.71, -0.54, -0.36, -0.17]}, "conductivity_mass_in_electron_masses": {"300 K": [400, 400, 400, 440], "600 K": [820, 830, 830, 910], "900 K": [1200, 1200, 1300, 1400]}, "seebeck_mass_in_electron_masses": {"300 K": [11, 11, 11, 9.5], "600 K": [5.6, 5.6, 5.5, 4.9], "900 K": [3.9, 3.9, 3.9, 3.5]}, "highest_power_factor_over_relaxation_time_1e10_W_per_m_K2_s": {"300 K": 0.25, "600 K": 0.13, "900 K": 0.091}, "doping_at_that_power_factor_per_cm3": {"300 K": 1e+21, "600 K": 1e+21, "900 K": 1e+21}, "seebeck_coefficient_at_that_power_factor_microvolt_per_K": {"300 K": 203, "600 K": 206, "900 K": 209}, "gap_of_these_bands_eV": 4.71}, "ground_state": {"method": "r²SCAN", "program": "dft", "energy_above_hull_meV_per_atom": 0, "magnetic_order": "none"}, "notes_on_the_results": {"notes": ["The holes are so heavy that they may hop rather than move in bands, which the calculation assumes.", "The bands are r²SCAN's, corrected by a fit to HSE06's own levels at 44 k-points. Near the edges the fit misses a point that is left out of it by about 1 meV, on average.", "The bands have a gap of 4.71 eV, against a gap of 3.03 eV in r²SCAN with spin–orbit coupling.", "Within 0.3 eV of their top, the valence bands have maxima at L (one valley). Valleys with a barrier of under 15 meV between them count as one. Where two bands cross, the interpolation can make the crossing look like a valley.", "The sums count the calculated bands' states within 1.2 eV of the band edges, with BoltzTraP2's limit on the Fermi function's argument (fd._FD_XMAX) set to 60. For the second set, our script finds the mean squared velocity at each energy in bins of 0.005 meV, on up to eight randomly shifted k-meshes.", "BoltzTraP2 interpolated the bands from 42 k-points that symmetry leaves distinct, and misses further points near the edges by about 1 meV. As a check, the sums were repeated with those further points in the interpolation, with other random shifts. That changes the given tables of Seebeck coefficients and conductivities by 6% or less, with a coefficient's size taken as at least 86 μV/K and at most 500.", "The highest power factor is sought among the dopings of 10¹⁷ to 10²¹ per cm³ that give the coefficient the carriers' own sign, and leave the Fermi level within 0.5 eV of the gap. At 900 K it is still rising at one of those limits."]}, "run_times": {"this_property": ["r²SCAN+SOC single point with band energies, 2 runs (9 atoms, 80 k-points): 12 s (bands at 37 k-points) and 12 s (bands at 36 k-points) on 16 vCPUs (AMD EPYC).", "r²SCAN+SOC single point with band energies, 2 runs (9 atoms, 80 k-points): 19 s (bands at 10 k-points) and 21 s (bands at 9 k-points) on 4 vCPUs (Intel Xeon).", "Gaussian-process model of a hybrid's correction to the bands, 3 runs: 1 s each on 4 vCPUs (Intel Xeon), summing to 3 s.", "HSE06+SOC single point with band energies, 2 runs (9 atoms, 36 k-points, light settings): 72 s (bands at 15 k-points) and 86 s (bands at 19 k-points) on 16 vCPUs (AMD EPYC).", "BoltzTraP2, band interpolation and Boltzmann transport, 2 runs (9 atoms, 5 bands): 13 s (42 irreducible k-points) and 13 s (82 irreducible k-points) on 4 vCPUs (AMD EPYC).", "BoltzTraP2, band interpolation and search for valleys (9 atoms, 5 bands, 42 irreducible k-points): 2 s on 4 vCPUs (Intel Xeon).", "Together these used 53 vCPU-minutes."]}}